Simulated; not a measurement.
{"formula": "C26H38N4O8P2", "space_group": "P-1", "property": "effective masses", "method": {"name": "r²SCAN+rVV10 without spin–orbit coupling or phonons, as the bare bands' conductivity masses, averaged over each edge's carriers at 300 K", "program": "The DFT code and BoltzTraP2 26.3.1"}, "notes": ["A carrier's mass is the harmonic mean over directions.", "The distance to the next band is the least at one k-point, among the states within 0.1 eV of the edge.", "A density-of-states mass gives the effective density of states at 300 K, and can lie under the conductivity mass where a band isn't parabolic.", "Values are capped at 50 mₑ. A heavier mass is only rough, and the interpolation's noise can make it far too light.", "Coordinates of k are in the reciprocal axes of the conventional cell.", "The remaining notes are on the crystal's structure and ground state.", "In a crystal of molecules, the gap in r²SCAN+rVV10 was typically 35 to 45% narrower than by G₀W₀ in our tests."], "structure": {"cell": {"a": 6.938, "b": 9.92, "c": 10.387, "alpha": 99.57, "beta": 95.45, "gamma": 108.42}, "sites": [["C", "2i", 0.0033, 0.3082, 0.4766], ["C", "2i", 0.06, 0.5689, 0.4877], ["C", "2i", 0.106, 0.8365, 0.4927], ["C", "2i", 0.1753, 0.3233, 0.4161], ["C", "2i", 0.2265, 0.3048, 0.9863], ["C", "2i", 0.2367, 0.5784, 0.4272], ["C", "2i", 0.2356, 0.4432, 0.0375], ["C", "2i", 0.2564, 0.5469, 0.9556], ["C", "2i", 0.262, 0.3594, 0.7768], ["C", "2i", 0.268, 0.4986, 0.8206], ["C", "2i", 0.2584, 0.7304, 0.1419], ["C", "2i", 0.2741, 0.785, 0.9154], ["C", "2i", 0.2911, 0.4576, 0.3912], ["H", "2i", -0.0071, 0.8887, 0.4716], ["H", "2i", 0.0633, 0.0507, 0.2024], ["H", "2i", 0.1265, 0.6564, 0.1732], ["H", "2i", 0.1817, 0.8276, 0.4055], ["H", "2i", 0.1479, 0.7397, 0.8321], ["H", "2i", 0.2087, 0.2217, 0.0452], ["H", "2i", 0.2255, 0.2308, 0.3909], ["H", "2i", 0.2253, 0.471, 0.1411], ["H", "2i", 0.2312, 0.1573, 0.8184], ["H", "2i", 0.2743, 0.3179, 0.6759], ["H", "2i", 0.2595, 0.8835, 0.9706], ["H", "2i", 0.2452, 0.838, 0.157], ["H", "2i", 0.2838, 0.5705, 0.7516], ["H", "2i", 0.2966, 0.0701, 0.2328], ["H", "2i", 0.3328, 0.6821, 0.412], ["H", "2i", 0.3978, 0.7353, 0.204], ["H", "2i", 0.4282, 0.4658, 0.3465], ["H", "2i", 0.4193, 0.8129, 0.8762], ["H", "2i", 0.4238, 0.1035, 0.4869], ["P", "2i", 0.2995, 0.964, 0.626], ["O", "2i", 0.1859, 0.0573, 0.1617], ["O", "2i", 0.2038, 0.9925, 0.7472], ["O", "2i", 0.3619, 0.1108, 0.5719], ["O", "2i", 0.4818, 0.9116, 0.6416], ["N", "2i", 0.2405, 0.2645, 0.8578], ["N", "2i", 0.2646, 0.6829, 1.0028]], "relaxed_in": "r²SCAN+rVV10", "starting_structure": "a measured one from the Crystallography Open Database"}, "values": {"electron_mass_mₑ": 7.6, "electron_masses_by_direction_mₑ": {"at 25° from [101]": 3.8, "at 5° from [10−1]": 9.3, "at 4° from the normal to the ac plane": 45}, "electron_density_of_states_mass_mₑ": 6.0, "effective_density_of_conduction_states_at_300_K_per_cm3": 3.7e+20, "conduction_bottom_at": "zone-boundary point k = (0.5, −0.5, 0)", "distance_to_the_next_conduction_band_eV": 0.02, "hole_mass_mₑ": 15, "hole_masses_by_direction_mₑ": {"at 2° from [1−10]": 7.8, "at 20° from [110]": 16, "at 2° from the normal to the ab plane": "over 50"}, "hole_density_of_states_mass_mₑ": 9.3, "effective_density_of_valence_states_at_300_K_per_cm3": 7.2e+20, "valence_top_at": "zone-boundary point k = (0, 0, 0.5)", "distance_to_the_next_valence_band_eV": 0.25}, "ground_state": {"method": "r²SCAN+rVV10", "program": "dft", "energy_above_hull_meV_per_atom": 147, "magnetic_order": "none"}, "notes_on_the_results": {"notes": ["Holes, whose edge lies at the zone-boundary point k = (0, 0, 0.5): 7.81 mₑ at 2° from [1−10], 15.7 at 20° from [110] and 180 at 2° from the normal to the ab plane, with a harmonic mean of 15.2. Their density-of-states mass, with all bands and valleys, is 9.34 mₑ. At the edge's own wavevector, the next band lies 0.38 eV lower. Among the states within 0.1 eV of the edge, that vertical distance falls to about 0.25 eV."], "on_the_method": {"known_error": "We have no test on crystals of molecules or on bands as narrow as its electrons' and holes', whose masses depend strongly on the functional, and whose real carriers often hop as small polarons."}}, "run_times": {"this_property": ["r²SCAN+rVV10 single point with band energies, 6 runs (78 atoms, 16 k-points): from 14 s (bands at 1 k-point) to 2.3 min (bands at 320 k-points) on 16 vCPUs, summing to 5.5 min.", "BoltzTraP2, band interpolation and Boltzmann transport (78 atoms, 6 bands, 360 irreducible k-points): 5 s on 4 vCPUs (AMD EPYC).", "Together these used 88 vCPU-minutes."]}}